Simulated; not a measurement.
{"subject": "Diffusion of one Mo adatom on W(110)", "series": ["Adatoms on W(110), in which the adatom changes", "Mo adatoms on metals' bcc (110) faces, in which the substrate's metal changes"], "substrate": "The cell has W₆₄ and one adatom, in 10.95 × 10.95 Å at 109°, and is 22.2 Å high. It was cut from the bcc crystal (a = 3.162 Å in r²SCAN+rVV10), with close-packed rows along x, and its lowest 32 atoms are held. The clean slab was relaxed in each semilocal method, also from one random shake, which found nothing lower by over 0.02 eV. No other reconstruction was tried, whatever the real face does.", "method": {"r²SCAN+rVV10": "Plane-wave PAW in the DFT code, with a cutoff of 450 eV (the middle of a smooth one), 3 × 3 k-points centred on Γ, Gaussian smearing of 0.15 eV extrapolated to zero, and a dipole correction. Sites and saddles were run without spin, unless a test of each found a lower magnetic state. Each site and saddle is converged to 0.03 eV/Å on DFT's own forces, and each saddle's DFT curvature along its path is negative or nearly zero, unless a doubt says otherwise. Forces had an SCF tolerance of 1e-6 eV an atom, which is looser than the default. Each energy had the default, and the program's search for lower electronic states.", "PBEsol": "Converged in the same way at its own lattice constant (-0.2%), with a cutoff of 420 eV. Its points began at r²SCAN+rVV10's, and it had no search of its own for other sites or paths.", "RPBE": "Converged in the same way at its own lattice constant (+1.1%), with a cutoff of 420 eV. Its points began at r²SCAN+rVV10's, and it had no search of its own for other sites or paths.", "search": "The learned potential PET-MAD-S v1.6.0 and then PET-OMat-S v1.0.0, corrected to this case's 10 r²SCAN+rVV10 points, proposed the structures. From 6 unlike places it found 1 site and traced 2 paths between sites, and 2 exchanges with one surface atom, of which DFT followed the lowest if it came within about 0.6 eV of the hops. Every energy here is DFT's, but which sites a saddle joins, and the stability of each point in other directions, rest on that corrected potential. An exchange that DFT didn't follow can still end far below the adatom's lowest site.", "left_out": "The energies have no zero-point or thermal part, and no spin–orbit coupling. The cell is neutral, and the surface has no defects but those named."}, "known_errors": ["Against 87 measured barriers on flat faces, mostly of metals, r²SCAN+rVV10's median error is 26% (0.08 eV), more often too high than too low, which misses our mark of 20%. Between cases that share an adatom or a substrate and differ by over 0.1 eV, it has the right order in 169 of 186 pairs, with a mean error of 47% of the mean difference. The measurements have errors too, and those of different laboratories sometimes differ severalfold. On the 67 that all three have, the median errors are 25% in r²SCAN+rVV10, 26% in PBEsol and 19% in RPBE.", "Against 26 measured adsorption energies of metal atoms, nearly all on metals, r²SCAN+rVV10's median error is 26% (0.53 eV; always guessing the measured median gives 15%), and it binds too strongly in 21. That misses our mark of 10%.", "A harder search from other starts, begun on another potential, was made for 24 random cases of this sort. It changed none of 31 barriers by over 0.03 eV, and 2 more had a value in only one of the searches. Rearranged structures are only met by chance, and it met one over 0.1 eV below the usual search's lowest in 1 of those cases. In one its lowest site was 1.6 eV (20%) higher.", "In 15 random cases on flat metals, two more layers with a finer k-mesh and more vacuum changed barriers by a mean of 0.01 eV (2% of their mean size) and at most 0.03 eV, and adsorption energies by a mean of 0.04 eV (1% or less of their mean size) and at most 0.14 eV. In 1 case the larger cell gave no barrier. In one more the two cells' lowest sites were unlike structures, 2.8 eV apart.", "In 11 random cases on flat metals, a wider cell changed barriers by a mean of 0.01 eV (3% of their mean size) and at most 0.07 eV, and adsorption energies by a mean of 0.04 eV (1% of their mean size) and at most 0.11 eV. In one more the two cells' lowest sites were unlike structures, 1.1 eV apart."], "meanings": "An adsorption energy is from the clean slab and the free atom, and is negative where the atom binds. A barrier for hopping is the highest saddle on the lowest route that was found from the adatom's lowest site to a copy of it, less that site's energy. A structure counts as rearranged, and not as a site, if an atom of the slab has left its place, or if the adatom lies over 2 Å below where it would touch the slab from above (by covalent radii).", "energies_eV": {"barrier for hopping, in the easiest direction": {"r²SCAN+rVV10": 0.815, "PBEsol": 0.813, "RPBE": 0.777}, "adsorption energy": {"r²SCAN+rVV10": -5.324, "PBEsol": -6.302, "RPBE": -5.134}}, "agreement_between_methods": ["The barrier for hopping spans 0.038 eV among these 3 methods, or 5% of their mean size.", "The adsorption energy spans 1.168 eV among these 3 methods, or 21% of their mean size.", "They agree on the sign of each energy that more than one of them gives."], "rates_per_second": {"about": "At 25, 100, 250 and 400 °C, for crossing one copy of that saddle from the site that its barrier counts from, by transition-state theory with no tunnelling or recrossing. Every method takes r²SCAN+rVV10's prefactors, which treat the adatom alone, on a held slab, as a quantum harmonic oscillator. The prefactors haven't been checked against measurements, and an error of 0.1 eV in a barrier changes a rate 49-fold at 25 °C and 5.6-fold at 400 °C.", "hopping, in the easiest direction": {"prefactor": "1.9e12, 1.9e12, 1.9e12, 1.9e12 (from vibrations of 1.8, 4.6 and 7.5 THz at the site, and 4.2 and 7.6 THz across the saddle)", "r²SCAN+rVV10": "3.3e-2, 1.9e1, 2.7e4, 1.5e6", "PBEsol": "3.5e-2, 2.0e1, 2.9e4, 1.6e6", "RPBE": "1.4e-1, 6.2e1, 6.4e4, 3.0e6", "fastest_over_slowest": "4.4, 3.3, 2.3, 1.9"}}, "routes_in_r²SCAN+rVV10": {"barrier for hopping, in the easiest direction": "Routes of this height span the whole plane. On the corrected potential one of them has 1 move, of 2.7 Å, and advances by (-2.7, 0.0) Å."}, "sites_and_saddles_in_r²SCAN+rVV10": {"lowest site": {"place": "a long bridge (the lattice's own site)", "nearest_neighbours_A": "2 W at 2.44, 2 W at 2.80", "height_over_the_clean_slab's_outermost_atom_A": 1.84, "most_displaced_atom_of_the_slab": "W, by 0.11 Å", "adatom's_Bader_charge_e": -0.1, "adatom's_Hirshfeld_moment_muB": 0.0, "change_in_the_work_function_eV": -0.53, "atoms_around_the_adatom_A": "Mo 0.00 0.00 0.00; W -0.93 -1.32 -1.84; W 0.93 1.31 -1.84; W -1.79 1.26 -1.74; W 1.79 -1.27 -1.74; W 0.00 0.00 -4.02"}, "saddle of the hop": {"energy_over_the_lowest_site_eV": 0.815, "place": "a short bridge", "nearest_neighbours_A": "2 W at 2.38", "height_over_the_clean_slab's_outermost_atom_A": 1.89, "most_displaced_atom_of_the_slab": "W, by 0.09 Å", "adatom's_Bader_charge_e": -0.03, "adatom's_Hirshfeld_moment_muB": 0.0, "change_in_the_work_function_eV": -0.49, "adatom's_rough_share_of_the_motion_along_the_path": 0.96, "atoms_around_the_adatom_A": "Mo 0.00 0.00 0.00; W 0.46 -1.37 -1.90; W -0.46 1.37 -1.90; W -2.23 -1.26 -1.82; W 2.23 1.26 -1.82; W 3.19 -1.31 -1.85; W -3.19 1.30 -1.85"}}, "clean_surface": {"work_function_eV": {"r²SCAN+rVV10": 4.98, "PBEsol": 4.91, "RPBE": 4.67}, "top_layer's_d_band_centre_from_the_Fermi_level_eV": {"r²SCAN+rVV10": {"W": 0.0}}}, "free_atom": {"moment_muB": {"r²SCAN+rVV10": 6.0, "PBEsol": 6.0, "RPBE": 6.0}}, "run_times": ["r²SCAN+rVV10 relaxation of a bulk metal in the DFT code (1 atoms): 9 s on 8 vCPUs (AMD EPYC).", "r²SCAN+rVV10 relaxation of a clean slab (64 atoms): 432 s on 16 vCPUs (AMD EPYC).", "search for sites and paths on the learned potential PET-MAD-S v1.6.0 (65 atoms): 150 s on 8 vCPUs (AMD EPYC).", "r²SCAN+rVV10 single points that steer the search in the DFT code, 3 runs (65 atoms): 48 to 164 s each on 16 vCPUs (AMD EPYC).", "search for sites and paths on the learned potential PET-OMat-S v1.0.0, corrected to the DFT points so far, 5 runs (65 atoms): 51 to 161 s each on 8 vCPUs (AMD EPYC).", "r²SCAN+rVV10 points that settle a minimum, and its search for lower states, in the DFT code (65 atoms): 465 s on 16 vCPUs (AMD EPYC).", "r²SCAN+rVV10 points that settle a saddle, and its search for lower states, in the DFT code (65 atoms): 385 s on 16 vCPUs (AMD EPYC).", "r²SCAN+rVV10 single point of a clean slab, with the search for lower states, in the DFT code (64 atoms): 322 s on 16 vCPUs (AMD EPYC).", "r²SCAN+rVV10 states of a free atom in the DFT code (1 atoms): 25 s on 8 vCPUs (AMD EPYC).", "r²SCAN+rVV10 single points for the adatom's vibrations in the DFT code, 2 runs (65 atoms): 165 to 178 s each on 16 vCPUs (AMD EPYC).", "PBEsol relaxation of a bulk metal in the DFT code (1 atoms): 8 s on 8 vCPUs (AMD EPYC).", "PBEsol relaxation of a clean slab, 2 runs (64 atoms): 22 to 196 s each on 16 vCPUs (AMD EPYC).", "PBEsol single point of a clean slab, with the search for lower states, in the DFT code (64 atoms): 198 s on 16 vCPUs (AMD EPYC).", "PBEsol states of a free atom in the DFT code (1 atoms): 10 s on 8 vCPUs (AMD EPYC).", "PBEsol points that settle a minimum, and its search for lower states, in the DFT code (65 atoms): 187 s on 16 vCPUs (AMD EPYC).", "PBEsol points that settle a saddle, and its search for lower states, in the DFT code (65 atoms): 191 s on 16 vCPUs (AMD EPYC).", "RPBE relaxation of a bulk metal in the DFT code (1 atoms): 7 s on 8 vCPUs (AMD EPYC).", "RPBE relaxation of a clean slab, 2 runs (64 atoms): 18 to 209 s each on 16 vCPUs (AMD EPYC).", "RPBE single point of a clean slab, with the search for lower states, in the DFT code (64 atoms): 231 s on 16 vCPUs (AMD EPYC).", "RPBE states of a free atom in the DFT code (1 atoms): 9 s on 8 vCPUs (AMD EPYC).", "RPBE points that settle a minimum, and its search for lower states, in the DFT code (65 atoms): 205 s on 16 vCPUs (AMD EPYC).", "RPBE points that settle a saddle, and its search for lower states, in the DFT code (65 atoms): 223 s on 16 vCPUs (AMD EPYC)."]}